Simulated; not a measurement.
{"series": "On bare monoclinic ZrO₂(-111), one Zr atom takes one CH₃COO after another", "what_changes": "their number", "about": "These values are gathered from the members' own records, and the series may have further members that aren't given here. A pair of members is compared in the methods that have both. The methods disagree on it if two put it in opposite orders, each by more than any stated margin, and it's otherwise too close to tell if one is within that margin. Signs are counted likewise. A percentage is null where the mean size is within the margin. Agreement between methods doesn't show that they're right.", "quantities": [{"quantity": "the energy to take up the last ligand from its acid, in eV", "methods_and_checks": ["A model of a step in thermal atomic layer etching. Materials and reagents are varied systematically, so this pair needn't be a known or workable etch. Each value is the energy of its equation's right side less the left, so a large positive one is a very unfavourable step. What isn't in square brackets is a gas. Each gas is the one written molecule, though some would condense or form dimers, as those of Al and Ga do strongly. Plane-wave PAW DFT, with no zero-point terms. Learned potentials proposed the structures, r²SCAN+rVV10 converged them, and any other method is a single point on those. RPBE has no dispersion term, so can put a state that dispersion binds, as it does a large adsorbed molecule, far too high. This sort missed our check against whether acetylacetone etches oxide powders continuously, a little or not at all, which tests only an order. Over 9 cases, the energy of an atom's whole removal from one flat face in r²SCAN+rVV10 put 7 of 20 like pairs (35%) in the measured order, where the mark was 75% and chance gives 50%. So these energies alone don't tell which oxides an acid etches. No other acid was tested. Split afterwards, 4 of 6 pairs of one valence were right, but only 3 of the other 14. The likely reason is that these energies lack the entropy of the gas that is used up, and so favour a metal that takes more ligands. With two or more ligands on the atom, one search alone can miss a far lower form. "], "members": [{"member": "1", "note": "[surface] + CH₃COOH → [Zr with 1 CH₃COO, 1 H].", "r²SCAN+rVV10": -2.8, "HSE06-D3(BJ)": -2.75, "rev-vdW-DF2": -2.45, "RPBE": -1.44, "ωB97M-V": -2.92}, {"member": "2", "note": "[Zr with 1 CH₃COO, 1 H] + CH₃COOH → [Zr with 2 CH₃COO, 2 H]. With 2 CH₃COO, 1 of the surface's own O has changed site. That state's energy includes this, on which the methods can differ much. By a learned potential, the surface with 2 CH₃COO on its Zr atom and 2 H on its O atoms is metastable by about 0.6 eV.", "r²SCAN+rVV10": -2.08, "HSE06-D3(BJ)": -1.94, "rev-vdW-DF2": -1.74, "RPBE": -0.49, "ωB97M-V": -2.2}, {"member": "3", "note": "[Zr with 2 CH₃COO, 2 H] + CH₃COOH → [Zr with 3 CH₃COO, 3 H]. With 2 CH₃COO, 1 of the surface's own O has changed site. That state's energy includes this, on which the methods can differ much. With 3 CH₃COO, 1 of the surface's own O has changed site. That state's energy includes this, on which the methods can differ much. With 3 CH₃COO, a ligand is mainly bonded to a neighbouring Zr atom. By a learned potential, the surface with 2 CH₃COO on its Zr atom and 2 H on its O atoms is metastable by about 0.6 eV.", "r²SCAN+rVV10": -1.95, "HSE06-D3(BJ)": -1.93, "rev-vdW-DF2": -1.7, "RPBE": -0.6, "ωB97M-V": -2.01}, {"member": "4", "note": "[Zr with 3 CH₃COO, 3 H] + CH₃COOH → [Zr with 4 CH₃COO, 4 H]. With 3 CH₃COO, 1 of the surface's own O has changed site. That state's energy includes this, on which the methods can differ much. With 3 CH₃COO, a ligand is mainly bonded to a neighbouring Zr atom. With 4 CH₃COO, 1 of the surface's own O has changed site. That state's energy includes this, on which the methods can differ much. By a learned potential, the surface with 4 CH₃COO on its Zr atom and 4 H on its O atoms is metastable by about 1.0 eV.", "r²SCAN+rVV10": -0.95, "HSE06-D3(BJ)": -0.87, "rev-vdW-DF2": -0.67, "RPBE": 0.44, "ωB97M-V": -1.06}], "agreement": {"margin": 0.03, "all methods but RPBE": {"on_each_member's_sign": {"agree": 4, "disagree": 0}, "on_each_pair's_order": {"agree": 5, "disagree": 0, "too_close_to_tell": 1}}, "all methods": {"on_each_member's_sign": {"agree": 3, "disagree": 1}, "on_each_pair's_order": {"agree": 5, "disagree": 1}}, "HSE06-D3(BJ) against r²SCAN+rVV10": {"on_each_member's_sign": {"agree": 4, "disagree": 0}, "on_each_pair's_order": {"agree": 5, "disagree": 0, "too_close_to_tell": 1}, "mean_difference": 0.0725, "mean_absolute_difference_as_percent_of_the_mean_size": 3.7, "mean_absolute_difference_in_changes_between_members_as_percent_of_their_mean_size": 6.9}, "rev-vdW-DF2 against r²SCAN+rVV10": {"on_each_member's_sign": {"agree": 4, "disagree": 0}, "on_each_pair's_order": {"agree": 6, "disagree": 0}, "mean_difference": 0.305, "mean_absolute_difference_as_percent_of_the_mean_size": 15.7, "mean_absolute_difference_in_changes_between_members_as_percent_of_their_mean_size": 6.3}, "ωB97M-V against r²SCAN+rVV10": {"on_each_member's_sign": {"agree": 4, "disagree": 0}, "on_each_pair's_order": {"agree": 6, "disagree": 0}, "mean_difference": -0.103, "mean_absolute_difference_as_percent_of_the_mean_size": 5.3, "mean_absolute_difference_in_changes_between_members_as_percent_of_their_mean_size": 3.3}, "RPBE against r²SCAN+rVV10": {"on_each_member's_sign": {"agree": 3, "disagree": 1}, "on_each_pair's_order": {"agree": 5, "disagree": 1}, "mean_difference": 1.42, "mean_absolute_difference_as_percent_of_the_mean_size": 73.1, "mean_absolute_difference_in_changes_between_members_as_percent_of_their_mean_size": 13.2}}}]}